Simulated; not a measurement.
{"series": "Ge in place of the X (X is the site's own atom), at the dangling bond that H160 leaves in a stack of Si₃N₄ on the polar faces of Al₀.₂₅Ga₀.₇₅N, and in stacks of the same bonding, by the channel's share of Al", "what_changes": "the channel's share of Al", "about": "These values are gathered from the members' own records, and the series may have further members that aren't given here. A pair of members is compared in the methods that have both. The methods disagree on it if two put it in opposite orders, each by more than any stated margin, and it's otherwise too close to tell if one is within that margin. Signs are counted likewise. A percentage is null where the mean size is within the margin. Agreement between methods doesn't show that they're right.", "quantities": [{"quantity": "the energy that passivation takes up, in eV, with atoms exchanged with their elements and the Fermi level at mid-gap in the material that each member names", "methods_and_checks": [{"for": ["0%: a dangling bond on Ga, backed by three N, with GaN"], "about": "Plane-wave PAW DFT, with waves that fade out about a cutoff of 510 eV and end at 561, the one k-point (¼, ¼, ¼) and 0.01 eV of Gaussian smearing. The meta-GGA r²SCAN and the screened hybrid HSE06 each relaxed all the atoms, at a fixed lattice. The learned potential PET-MAD proposed the forms. Each defect is in its lowest held charge, and a group such as OH is whole unless a note says otherwise. A layer's band edges are calculated apart, in the same functional on a k-mesh, and lined up by the potential at its inner atoms. They are the bulk material's, and lack a thin layer's confinement, though a monolayer's are those of the lone sheet. A crystal's have r²SCAN's shift from spin–orbit coupling, which nothing else has, and a glass's lie in the tails of its bands. Against 10 measured activation energies of H₂'s reaction with dangling bonds and of the H's loss, with zero-point terms, HSE06 was 0.35 eV off on average (16% of their size). That missed our marks, but beat predicting no change between like cases. The others' mean misses were: HISS 0.36 eV (17%), r²SCAN 0.39 eV (18%). At the Si and Ge of a channel, its barriers counted from H₂ in the gas were on average 0.33 eV too low (21%), and its energies to free an H atom 0.48 eV too high (18%). Some of the measured barriers count from H₂ dissolved in the oxide, which could move that first error by 0.1 eV (6%) either way. Those are all in Si, SiGe, SiC or SiO₂, and no other material's, passivant's or step's energy was checked. r²SCAN's anharmonic X–H stretches were on average 2.6% from 12 measured ones, some of them on free surfaces. That failed our check, as it did no better between like cases than predicting no change. Against 10 measured levels of dangling bonds at Si and SiC under SiO₂, HSE06 was 0.58 eV off on average (28% of the gap). That failed our check, as it did no better between like cases than predicting no change. On Si its +1/0 levels were on average 0.31 eV too low (28%), and its 0/−1 levels 0.13 eV too high (12%). On SiC those of a C adatom over a second-layer C, which may not be the measured centre, were 2.01 eV too high (62%). On the hollow site, which was tried afterwards, its +1/0 level was 0.43 eV too low (13%), and its 0/−1 level 0.92 eV too high (28%). Against 46 measured levels of main-group defects in bulk crystals, placed in the middle of such stacks' channels, HSE06 gave a value for 43, and was 0.13 eV off on average (7% of the gap). That missed our marks, but beat predicting no change between like cases. Against 24 measured levels of transition metals placed likewise, HSE06 was 0.18 eV off on average (13% of the gap). That passed our check. Against 9 measured levels in insulators, which are less surely assigned, HSE06 gave a value for 7, and was 0.54 eV off on average (8% of the insulator's calculated gap), mostly too low. That missed our marks, but beat predicting no change between like cases. Against 36 measured valence offsets at insulators, HSE06 was 0.73 eV off on average (36% of their size), mostly too low. That missed our marks, but beat predicting no change between like cases. HSE06's isotropic hyperfine couplings were a median of 22% from 9 measured ones. That missed our marks, but beat predicting no change between like cases. For Si₃N₄ on the polar faces of GaN, the HSE06 barrier for holes from amorphous Si₃N₄ into GaN, at its (0001) face, is 0.10 eV (23%) over the median of 4 laboratories' measurements, which span 1.6 eV. For Si₃N₄ on the polar faces of GaN, the HSE06 barrier for holes from GaN into amorphous Si₃N₄, at its (000-1) face, is 0.51 eV (11% of the latter layer's calculated gap) under the median of 2 laboratories' measurements. At the nitride's K centre (a dangling bond on Si with three N behind it), HSE06 had the neutral's spin on that Si, as measured, at 6 of 6 sites, and the measured negative U at 2 of 6 sites (with no value at 1). The mean of its two levels was 1.22 eV too low (27% of the gap). This is no independent check. "}, {"for": ["25%: a dangling bond on Ga, backed by three N, with Al₀.₂₅Ga₀.₇₅N"], "about": "Plane-wave PAW DFT, with waves that fade out about a cutoff of 510 eV and end at 561, the one k-point (¼, ¼, ¼) and 0.01 eV of Gaussian smearing. The meta-GGA r²SCAN and the screened hybrid HSE06 each relaxed all the atoms, at a fixed lattice. The learned potential PET-MAD proposed the forms. Each defect is in its lowest held charge, and a group such as OH is whole unless a note says otherwise. A layer's band edges are calculated apart, in the same functional on a k-mesh, and lined up by the potential at its inner atoms. They are the bulk material's, and lack a thin layer's confinement, though a monolayer's are those of the lone sheet. A crystal's have r²SCAN's shift from spin–orbit coupling, which nothing else has, and a glass's lie in the tails of its bands. Against 10 measured activation energies of H₂'s reaction with dangling bonds and of the H's loss, with zero-point terms, HSE06 was 0.35 eV off on average (16% of their size). That missed our marks, but beat predicting no change between like cases. The others' mean misses were: HISS 0.36 eV (17%), r²SCAN 0.39 eV (18%). At the Si and Ge of a channel, its barriers counted from H₂ in the gas were on average 0.33 eV too low (21%), and its energies to free an H atom 0.48 eV too high (18%). Some of the measured barriers count from H₂ dissolved in the oxide, which could move that first error by 0.1 eV (6%) either way. Those are all in Si, SiGe, SiC or SiO₂, and no other material's, passivant's or step's energy was checked. r²SCAN's anharmonic X–H stretches were on average 2.6% from 12 measured ones, some of them on free surfaces. That failed our check, as it did no better between like cases than predicting no change. Against 10 measured levels of dangling bonds at Si and SiC under SiO₂, HSE06 was 0.58 eV off on average (28% of the gap). That failed our check, as it did no better between like cases than predicting no change. On Si its +1/0 levels were on average 0.31 eV too low (28%), and its 0/−1 levels 0.13 eV too high (12%). On SiC those of a C adatom over a second-layer C, which may not be the measured centre, were 2.01 eV too high (62%). On the hollow site, which was tried afterwards, its +1/0 level was 0.43 eV too low (13%), and its 0/−1 level 0.92 eV too high (28%). Against 46 measured levels of main-group defects in bulk crystals, placed in the middle of such stacks' channels, HSE06 gave a value for 43, and was 0.13 eV off on average (7% of the gap). That missed our marks, but beat predicting no change between like cases. Against 24 measured levels of transition metals placed likewise, HSE06 was 0.18 eV off on average (13% of the gap). That passed our check. Against 9 measured levels in insulators, which are less surely assigned, HSE06 gave a value for 7, and was 0.54 eV off on average (8% of the insulator's calculated gap), mostly too low. That missed our marks, but beat predicting no change between like cases. Against 36 measured valence offsets at insulators, HSE06 was 0.73 eV off on average (36% of their size), mostly too low. That missed our marks, but beat predicting no change between like cases. HSE06's isotropic hyperfine couplings were a median of 22% from 9 measured ones. That missed our marks, but beat predicting no change between like cases. For Si₃N₄ on the polar faces of Al₀.₂₅Ga₀.₇₅N, the HSE06 barrier for holes from Al₀.₂₅Ga₀.₇₅N into amorphous Si₃N₄, at its (0001) face, is 0.83 eV (19% of the latter layer's calculated gap) under one laboratory's measurement. For Si₃N₄ on the polar faces of Al₀.₂₅Ga₀.₇₅N, the HSE06 barrier for electrons from Al₀.₂₅Ga₀.₇₅N into amorphous Si₃N₄, at its (0001) face, is 0.70 eV (94%) over one laboratory's measurement. At the nitride's K centre (a dangling bond on Si with three N behind it), HSE06 had the neutral's spin on that Si, as measured, at 6 of 6 sites, and the measured negative U at 2 of 6 sites (with no value at 1). The mean of its two levels was 1.22 eV too low (27% of the gap). This is no independent check. "}], "members": [{"member": "0%: a dangling bond on Ga, backed by three N, with GaN", "note": "At mid-gap HSE06 has the charge +1 when bare, and 0 with the passivant. Bare: In HSE06's charge −1 every held start rebonded, so that the defect left the site at which it was made, or spread into the glass. A level to a charge that stayed includes that rearrangement, which needn't be undone when the carrier returns.", "HSE06": 1.03, "HISS": 1.22, "r²SCAN": 0.8}, {"member": "25%: a dangling bond on Ga, backed by three N, with Al₀.₂₅Ga₀.₇₅N", "note": "At mid-gap HSE06 has the charge +1 when bare, and 0 with the passivant. Bare: In HSE06's charge −1 every held start rebonded, so that the defect left the site at which it was made, or spread into the glass. A level to a charge that stayed includes that rearrangement, which needn't be undone when the carrier returns. ", "HSE06": 1.08, "HISS": 1.26, "r²SCAN": 0.82}], "agreement": {"margin": 0.05, "all methods": {"on_each_member's_sign": {"agree": 2, "disagree": 0}, "on_each_pair's_order": {"agree": 0, "disagree": 0, "too_close_to_tell": 1}}, "HISS against HSE06": {"on_each_member's_sign": {"agree": 2, "disagree": 0}, "on_each_pair's_order": {"agree": 0, "disagree": 0, "too_close_to_tell": 1}, "mean_difference": 0.185, "mean_absolute_difference_as_percent_of_the_mean_size": 17.5, "mean_absolute_difference_in_changes_between_members_as_percent_of_their_mean_size": 20.0}, "r²SCAN against HSE06": {"on_each_member's_sign": {"agree": 2, "disagree": 0}, "on_each_pair's_order": {"agree": 0, "disagree": 0, "too_close_to_tell": 1}, "mean_difference": -0.245, "mean_absolute_difference_as_percent_of_the_mean_size": 23.2, "mean_absolute_difference_in_changes_between_members_as_percent_of_their_mean_size": 60.0}}}, {"quantity": "the level +2/+1 with the passivant, in eV over the valence edge of the material that each member names", "methods_and_checks": [{"for": ["0%: a dangling bond on Ga, backed by three N, with GaN"], "about": "Plane-wave PAW DFT, with waves that fade out about a cutoff of 510 eV and end at 561, the one k-point (¼, ¼, ¼) and 0.01 eV of Gaussian smearing. The meta-GGA r²SCAN and the screened hybrid HSE06 each relaxed all the atoms, at a fixed lattice. The learned potential PET-MAD proposed the forms. Each defect is in its lowest held charge, and a group such as OH is whole unless a note says otherwise. A layer's band edges are calculated apart, in the same functional on a k-mesh, and lined up by the potential at its inner atoms. They are the bulk material's, and lack a thin layer's confinement, though a monolayer's are those of the lone sheet. A crystal's have r²SCAN's shift from spin–orbit coupling, which nothing else has, and a glass's lie in the tails of its bands. Against 10 measured activation energies of H₂'s reaction with dangling bonds and of the H's loss, with zero-point terms, HSE06 was 0.35 eV off on average (16% of their size). That missed our marks, but beat predicting no change between like cases. The others' mean misses were: HISS 0.36 eV (17%), r²SCAN 0.39 eV (18%). At the Si and Ge of a channel, its barriers counted from H₂ in the gas were on average 0.33 eV too low (21%), and its energies to free an H atom 0.48 eV too high (18%). Some of the measured barriers count from H₂ dissolved in the oxide, which could move that first error by 0.1 eV (6%) either way. Those are all in Si, SiGe, SiC or SiO₂, and no other material's, passivant's or step's energy was checked. r²SCAN's anharmonic X–H stretches were on average 2.6% from 12 measured ones, some of them on free surfaces. That failed our check, as it did no better between like cases than predicting no change. Against 10 measured levels of dangling bonds at Si and SiC under SiO₂, HSE06 was 0.58 eV off on average (28% of the gap). That failed our check, as it did no better between like cases than predicting no change. On Si its +1/0 levels were on average 0.31 eV too low (28%), and its 0/−1 levels 0.13 eV too high (12%). On SiC those of a C adatom over a second-layer C, which may not be the measured centre, were 2.01 eV too high (62%). On the hollow site, which was tried afterwards, its +1/0 level was 0.43 eV too low (13%), and its 0/−1 level 0.92 eV too high (28%). Against 46 measured levels of main-group defects in bulk crystals, placed in the middle of such stacks' channels, HSE06 gave a value for 43, and was 0.13 eV off on average (7% of the gap). That missed our marks, but beat predicting no change between like cases. Against 24 measured levels of transition metals placed likewise, HSE06 was 0.18 eV off on average (13% of the gap). That passed our check. Against 9 measured levels in insulators, which are less surely assigned, HSE06 gave a value for 7, and was 0.54 eV off on average (8% of the insulator's calculated gap), mostly too low. That missed our marks, but beat predicting no change between like cases. Against 36 measured valence offsets at insulators, HSE06 was 0.73 eV off on average (36% of their size), mostly too low. That missed our marks, but beat predicting no change between like cases. HSE06's isotropic hyperfine couplings were a median of 22% from 9 measured ones. That missed our marks, but beat predicting no change between like cases. For Si₃N₄ on the polar faces of GaN, the HSE06 barrier for holes from amorphous Si₃N₄ into GaN, at its (0001) face, is 0.10 eV (23%) over the median of 4 laboratories' measurements, which span 1.6 eV. For Si₃N₄ on the polar faces of GaN, the HSE06 barrier for holes from GaN into amorphous Si₃N₄, at its (000-1) face, is 0.51 eV (11% of the latter layer's calculated gap) under the median of 2 laboratories' measurements. At the nitride's K centre (a dangling bond on Si with three N behind it), HSE06 had the neutral's spin on that Si, as measured, at 6 of 6 sites, and the measured negative U at 2 of 6 sites (with no value at 1). The mean of its two levels was 1.22 eV too low (27% of the gap). This is no independent check. "}, {"for": ["25%: a dangling bond on Ga, backed by three N, with Al₀.₂₅Ga₀.₇₅N"], "about": "Plane-wave PAW DFT, with waves that fade out about a cutoff of 510 eV and end at 561, the one k-point (¼, ¼, ¼) and 0.01 eV of Gaussian smearing. The meta-GGA r²SCAN and the screened hybrid HSE06 each relaxed all the atoms, at a fixed lattice. The learned potential PET-MAD proposed the forms. Each defect is in its lowest held charge, and a group such as OH is whole unless a note says otherwise. A layer's band edges are calculated apart, in the same functional on a k-mesh, and lined up by the potential at its inner atoms. They are the bulk material's, and lack a thin layer's confinement, though a monolayer's are those of the lone sheet. A crystal's have r²SCAN's shift from spin–orbit coupling, which nothing else has, and a glass's lie in the tails of its bands. Against 10 measured activation energies of H₂'s reaction with dangling bonds and of the H's loss, with zero-point terms, HSE06 was 0.35 eV off on average (16% of their size). That missed our marks, but beat predicting no change between like cases. The others' mean misses were: HISS 0.36 eV (17%), r²SCAN 0.39 eV (18%). At the Si and Ge of a channel, its barriers counted from H₂ in the gas were on average 0.33 eV too low (21%), and its energies to free an H atom 0.48 eV too high (18%). Some of the measured barriers count from H₂ dissolved in the oxide, which could move that first error by 0.1 eV (6%) either way. Those are all in Si, SiGe, SiC or SiO₂, and no other material's, passivant's or step's energy was checked. r²SCAN's anharmonic X–H stretches were on average 2.6% from 12 measured ones, some of them on free surfaces. That failed our check, as it did no better between like cases than predicting no change. Against 10 measured levels of dangling bonds at Si and SiC under SiO₂, HSE06 was 0.58 eV off on average (28% of the gap). That failed our check, as it did no better between like cases than predicting no change. On Si its +1/0 levels were on average 0.31 eV too low (28%), and its 0/−1 levels 0.13 eV too high (12%). On SiC those of a C adatom over a second-layer C, which may not be the measured centre, were 2.01 eV too high (62%). On the hollow site, which was tried afterwards, its +1/0 level was 0.43 eV too low (13%), and its 0/−1 level 0.92 eV too high (28%). Against 46 measured levels of main-group defects in bulk crystals, placed in the middle of such stacks' channels, HSE06 gave a value for 43, and was 0.13 eV off on average (7% of the gap). That missed our marks, but beat predicting no change between like cases. Against 24 measured levels of transition metals placed likewise, HSE06 was 0.18 eV off on average (13% of the gap). That passed our check. Against 9 measured levels in insulators, which are less surely assigned, HSE06 gave a value for 7, and was 0.54 eV off on average (8% of the insulator's calculated gap), mostly too low. That missed our marks, but beat predicting no change between like cases. Against 36 measured valence offsets at insulators, HSE06 was 0.73 eV off on average (36% of their size), mostly too low. That missed our marks, but beat predicting no change between like cases. HSE06's isotropic hyperfine couplings were a median of 22% from 9 measured ones. That missed our marks, but beat predicting no change between like cases. For Si₃N₄ on the polar faces of Al₀.₂₅Ga₀.₇₅N, the HSE06 barrier for holes from Al₀.₂₅Ga₀.₇₅N into amorphous Si₃N₄, at its (0001) face, is 0.83 eV (19% of the latter layer's calculated gap) under one laboratory's measurement. For Si₃N₄ on the polar faces of Al₀.₂₅Ga₀.₇₅N, the HSE06 barrier for electrons from Al₀.₂₅Ga₀.₇₅N into amorphous Si₃N₄, at its (0001) face, is 0.70 eV (94%) over one laboratory's measurement. At the nitride's K centre (a dangling bond on Si with three N behind it), HSE06 had the neutral's spin on that Si, as measured, at 6 of 6 sites, and the measured negative U at 2 of 6 sites (with no value at 1). The mean of its two levels was 1.22 eV too low (27% of the gap). This is no independent check. "}], "members": [{"member": "0%: a dangling bond on Ga, backed by three N, with GaN", "note": "Bare: In HSE06's charge −1 every held start rebonded, so that the defect left the site at which it was made, or spread into the glass. A level to a charge that stayed includes that rearrangement, which needn't be undone when the carrier returns.", "HSE06": 1.11, "HISS": 1.49, "TASK": 0.57, "r²SCAN": 0.45}, {"member": "25%: a dangling bond on Ga, backed by three N, with Al₀.₂₅Ga₀.₇₅N", "note": "Bare: In HSE06's charge −1 every held start rebonded, so that the defect left the site at which it was made, or spread into the glass. A level to a charge that stayed includes that rearrangement, which needn't be undone when the carrier returns. ", "HSE06": 1.44, "HISS": 1.85, "TASK": 0.85, "r²SCAN": 0.71}], "agreement": {"margin": 0.05, "HISS against HSE06": {"on_each_member's_sign": {"agree": 2, "disagree": 0}, "on_each_pair's_order": {"agree": 1, "disagree": 0}, "mean_difference": 0.395, "mean_absolute_difference_as_percent_of_the_mean_size": 31.0, "mean_absolute_difference_in_changes_between_members_as_percent_of_their_mean_size": 9.1}, "TASK against HSE06": {"on_each_member's_sign": {"agree": 2, "disagree": 0}, "on_each_pair's_order": {"agree": 1, "disagree": 0}, "mean_difference": -0.565, "mean_absolute_difference_as_percent_of_the_mean_size": 44.3, "mean_absolute_difference_in_changes_between_members_as_percent_of_their_mean_size": 15.2}, "r²SCAN against HSE06": {"on_each_member's_sign": {"agree": 2, "disagree": 0}, "on_each_pair's_order": {"agree": 1, "disagree": 0}, "mean_difference": -0.695, "mean_absolute_difference_as_percent_of_the_mean_size": 54.5, "mean_absolute_difference_in_changes_between_members_as_percent_of_their_mean_size": 21.2}}}, {"quantity": "the level +1/0 with the passivant, in eV over the valence edge of the material that each member names", "methods_and_checks": [{"for": ["0%: a dangling bond on Ga, backed by three N, with GaN"], "about": "Plane-wave PAW DFT, with waves that fade out about a cutoff of 510 eV and end at 561, the one k-point (¼, ¼, ¼) and 0.01 eV of Gaussian smearing. The meta-GGA r²SCAN and the screened hybrid HSE06 each relaxed all the atoms, at a fixed lattice. The learned potential PET-MAD proposed the forms. Each defect is in its lowest held charge, and a group such as OH is whole unless a note says otherwise. A layer's band edges are calculated apart, in the same functional on a k-mesh, and lined up by the potential at its inner atoms. They are the bulk material's, and lack a thin layer's confinement, though a monolayer's are those of the lone sheet. A crystal's have r²SCAN's shift from spin–orbit coupling, which nothing else has, and a glass's lie in the tails of its bands. Against 10 measured activation energies of H₂'s reaction with dangling bonds and of the H's loss, with zero-point terms, HSE06 was 0.35 eV off on average (16% of their size). That missed our marks, but beat predicting no change between like cases. The others' mean misses were: HISS 0.36 eV (17%), r²SCAN 0.39 eV (18%). At the Si and Ge of a channel, its barriers counted from H₂ in the gas were on average 0.33 eV too low (21%), and its energies to free an H atom 0.48 eV too high (18%). Some of the measured barriers count from H₂ dissolved in the oxide, which could move that first error by 0.1 eV (6%) either way. Those are all in Si, SiGe, SiC or SiO₂, and no other material's, passivant's or step's energy was checked. r²SCAN's anharmonic X–H stretches were on average 2.6% from 12 measured ones, some of them on free surfaces. That failed our check, as it did no better between like cases than predicting no change. Against 10 measured levels of dangling bonds at Si and SiC under SiO₂, HSE06 was 0.58 eV off on average (28% of the gap). That failed our check, as it did no better between like cases than predicting no change. On Si its +1/0 levels were on average 0.31 eV too low (28%), and its 0/−1 levels 0.13 eV too high (12%). On SiC those of a C adatom over a second-layer C, which may not be the measured centre, were 2.01 eV too high (62%). On the hollow site, which was tried afterwards, its +1/0 level was 0.43 eV too low (13%), and its 0/−1 level 0.92 eV too high (28%). Against 46 measured levels of main-group defects in bulk crystals, placed in the middle of such stacks' channels, HSE06 gave a value for 43, and was 0.13 eV off on average (7% of the gap). That missed our marks, but beat predicting no change between like cases. Against 24 measured levels of transition metals placed likewise, HSE06 was 0.18 eV off on average (13% of the gap). That passed our check. Against 9 measured levels in insulators, which are less surely assigned, HSE06 gave a value for 7, and was 0.54 eV off on average (8% of the insulator's calculated gap), mostly too low. That missed our marks, but beat predicting no change between like cases. Against 36 measured valence offsets at insulators, HSE06 was 0.73 eV off on average (36% of their size), mostly too low. That missed our marks, but beat predicting no change between like cases. HSE06's isotropic hyperfine couplings were a median of 22% from 9 measured ones. That missed our marks, but beat predicting no change between like cases. For Si₃N₄ on the polar faces of GaN, the HSE06 barrier for holes from amorphous Si₃N₄ into GaN, at its (0001) face, is 0.10 eV (23%) over the median of 4 laboratories' measurements, which span 1.6 eV. For Si₃N₄ on the polar faces of GaN, the HSE06 barrier for holes from GaN into amorphous Si₃N₄, at its (000-1) face, is 0.51 eV (11% of the latter layer's calculated gap) under the median of 2 laboratories' measurements. At the nitride's K centre (a dangling bond on Si with three N behind it), HSE06 had the neutral's spin on that Si, as measured, at 6 of 6 sites, and the measured negative U at 2 of 6 sites (with no value at 1). The mean of its two levels was 1.22 eV too low (27% of the gap). This is no independent check. "}, {"for": ["25%: a dangling bond on Ga, backed by three N, with Al₀.₂₅Ga₀.₇₅N"], "about": "Plane-wave PAW DFT, with waves that fade out about a cutoff of 510 eV and end at 561, the one k-point (¼, ¼, ¼) and 0.01 eV of Gaussian smearing. The meta-GGA r²SCAN and the screened hybrid HSE06 each relaxed all the atoms, at a fixed lattice. The learned potential PET-MAD proposed the forms. Each defect is in its lowest held charge, and a group such as OH is whole unless a note says otherwise. A layer's band edges are calculated apart, in the same functional on a k-mesh, and lined up by the potential at its inner atoms. They are the bulk material's, and lack a thin layer's confinement, though a monolayer's are those of the lone sheet. A crystal's have r²SCAN's shift from spin–orbit coupling, which nothing else has, and a glass's lie in the tails of its bands. Against 10 measured activation energies of H₂'s reaction with dangling bonds and of the H's loss, with zero-point terms, HSE06 was 0.35 eV off on average (16% of their size). That missed our marks, but beat predicting no change between like cases. The others' mean misses were: HISS 0.36 eV (17%), r²SCAN 0.39 eV (18%). At the Si and Ge of a channel, its barriers counted from H₂ in the gas were on average 0.33 eV too low (21%), and its energies to free an H atom 0.48 eV too high (18%). Some of the measured barriers count from H₂ dissolved in the oxide, which could move that first error by 0.1 eV (6%) either way. Those are all in Si, SiGe, SiC or SiO₂, and no other material's, passivant's or step's energy was checked. r²SCAN's anharmonic X–H stretches were on average 2.6% from 12 measured ones, some of them on free surfaces. That failed our check, as it did no better between like cases than predicting no change. Against 10 measured levels of dangling bonds at Si and SiC under SiO₂, HSE06 was 0.58 eV off on average (28% of the gap). That failed our check, as it did no better between like cases than predicting no change. On Si its +1/0 levels were on average 0.31 eV too low (28%), and its 0/−1 levels 0.13 eV too high (12%). On SiC those of a C adatom over a second-layer C, which may not be the measured centre, were 2.01 eV too high (62%). On the hollow site, which was tried afterwards, its +1/0 level was 0.43 eV too low (13%), and its 0/−1 level 0.92 eV too high (28%). Against 46 measured levels of main-group defects in bulk crystals, placed in the middle of such stacks' channels, HSE06 gave a value for 43, and was 0.13 eV off on average (7% of the gap). That missed our marks, but beat predicting no change between like cases. Against 24 measured levels of transition metals placed likewise, HSE06 was 0.18 eV off on average (13% of the gap). That passed our check. Against 9 measured levels in insulators, which are less surely assigned, HSE06 gave a value for 7, and was 0.54 eV off on average (8% of the insulator's calculated gap), mostly too low. That missed our marks, but beat predicting no change between like cases. Against 36 measured valence offsets at insulators, HSE06 was 0.73 eV off on average (36% of their size), mostly too low. That missed our marks, but beat predicting no change between like cases. HSE06's isotropic hyperfine couplings were a median of 22% from 9 measured ones. That missed our marks, but beat predicting no change between like cases. For Si₃N₄ on the polar faces of Al₀.₂₅Ga₀.₇₅N, the HSE06 barrier for holes from Al₀.₂₅Ga₀.₇₅N into amorphous Si₃N₄, at its (0001) face, is 0.83 eV (19% of the latter layer's calculated gap) under one laboratory's measurement. For Si₃N₄ on the polar faces of Al₀.₂₅Ga₀.₇₅N, the HSE06 barrier for electrons from Al₀.₂₅Ga₀.₇₅N into amorphous Si₃N₄, at its (0001) face, is 0.70 eV (94%) over one laboratory's measurement. At the nitride's K centre (a dangling bond on Si with three N behind it), HSE06 had the neutral's spin on that Si, as measured, at 6 of 6 sites, and the measured negative U at 2 of 6 sites (with no value at 1). The mean of its two levels was 1.22 eV too low (27% of the gap). This is no independent check. "}], "members": [{"member": "0%: a dangling bond on Ga, backed by three N, with GaN", "note": "Bare: In HSE06's charge −1 every held start rebonded, so that the defect left the site at which it was made, or spread into the glass. A level to a charge that stayed includes that rearrangement, which needn't be undone when the carrier returns.", "HSE06": 1.5, "HISS": 1.97, "TASK": 1.03, "r²SCAN": 0.93}, {"member": "25%: a dangling bond on Ga, backed by three N, with Al₀.₂₅Ga₀.₇₅N", "note": "Bare: In HSE06's charge −1 every held start rebonded, so that the defect left the site at which it was made, or spread into the glass. A level to a charge that stayed includes that rearrangement, which needn't be undone when the carrier returns. ", "HSE06": 1.7, "HISS": 2.19, "TASK": 1.23, "r²SCAN": 1.11}], "agreement": {"margin": 0.05, "HISS against HSE06": {"on_each_member's_sign": {"agree": 2, "disagree": 0}, "on_each_pair's_order": {"agree": 1, "disagree": 0}, "mean_difference": 0.48, "mean_absolute_difference_as_percent_of_the_mean_size": 30.0, "mean_absolute_difference_in_changes_between_members_as_percent_of_their_mean_size": 10.0}, "TASK against HSE06": {"on_each_member's_sign": {"agree": 2, "disagree": 0}, "on_each_pair's_order": {"agree": 1, "disagree": 0}, "mean_difference": -0.47, "mean_absolute_difference_as_percent_of_the_mean_size": 29.4, "mean_absolute_difference_in_changes_between_members_as_percent_of_their_mean_size": 0.0}, "r²SCAN against HSE06": {"on_each_member's_sign": {"agree": 2, "disagree": 0}, "on_each_pair's_order": {"agree": 1, "disagree": 0}, "mean_difference": -0.58, "mean_absolute_difference_as_percent_of_the_mean_size": 36.2, "mean_absolute_difference_in_changes_between_members_as_percent_of_their_mean_size": 10.0}}}]}